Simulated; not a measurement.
{"formula": "SiSeS", "space_group": "Ima2", "property": "infrared spectrum", "method": {"name": "r²SCAN+rVV10, from the harmonic vibrations at Γ and the Born charges, with the response to a field in r²SCAN", "program": "dft", "known_error": "In our tests of r²SCAN on 200 measured infrared and Raman lines of 41 crystals, half of the frequencies were within 1.6% and nine in ten within 7%, soft ones worst, but no intensity was compared with a measurement."}, "notes": ["By symmetry, the optical modes are 3A2, seen in Raman spectra alone; and 4A1 + 3B1 + 5B2, seen in both Raman and infrared spectra.", "Only a few kinds of bond are examined in naming a mode's motion, so it may also stretch others.", "The lines are at their harmonic, transverse frequencies. Stability away from Γ wasn't calculated. Intensities are areas, averaged over directions and for a mole of the formula as it's written. A relative one has the largest as 100, and is null where symmetry forbids the line. Brackets give the direction of the field that is absorbed. Only the main shares of the kinetic energy are given.", "The remaining notes are on the crystal's structure and ground state.", "The gap in r²SCAN+rVV10 is typically 20 to 30% too narrow, by our tests."], "caution": "Some of these results are doubtful; see the notes after them.", "values": {"infrared_active_lines": 12, "strongest_line_cm-1": 447, "its_intensity_km_per_mol": 668, "total_intensity_km_per_mol": 1045, "highest_polar_longitudinal_frequency_cm-1": 589, "lines": [{"frequency_cm-1": 63, "symmetry": "B2 (∥ b)", "relative_intensity": 0, "raman_active": true, "kinetic_energy": "Se 58%, S 40%"}, {"frequency_cm-1": 103, "symmetry": "A1 (∥ c)", "relative_intensity": 0, "raman_active": true, "kinetic_energy": "Se 76%, S 20%"}, {"frequency_cm-1": 132, "symmetry": "A2", "relative_intensity": null, "raman_active": true, "kinetic_energy": "Se 67%, Si 22%"}, {"frequency_cm-1": 152, "symmetry": "B1 (∥ a)", "relative_intensity": 0, "raman_active": true, "kinetic_energy": "S 38%, Si 35%, Se 27%"}, {"frequency_cm-1": 152, "symmetry": "A1 (∥ c)", "relative_intensity": 0, "raman_active": true, "kinetic_energy": "S 76%, Se 21%"}, {"frequency_cm-1": 152, "symmetry": "B2 (∥ b)", "relative_intensity": 0, "raman_active": true, "kinetic_energy": "S 53%, Se 41%"}, {"frequency_cm-1": 271, "symmetry": "B2 (∥ b)", "relative_intensity": 0, "raman_active": true, "kinetic_energy": "S 45%, Se 31%, Si 24%"}, {"frequency_cm-1": 277, "symmetry": "A2", "relative_intensity": null, "raman_active": true, "kinetic_energy": "S 39%, Se 32%, Si 29%"}, {"frequency_cm-1": 320, "symmetry": "A1 (∥ c)", "relative_intensity": 0, "raman_active": true, "kinetic_energy": "S 43%, Se 43%"}, {"frequency_cm-1": 360, "symmetry": "B1 (∥ a)", "relative_intensity": 26, "raman_active": true, "kinetic_energy": "Si 80%, Se 16%", "motion": "stretches Si–Se"}, {"frequency_cm-1": 414, "symmetry": "A2", "relative_intensity": null, "raman_active": true, "kinetic_energy": "S 50%, Si 48%", "motion": "stretches Si–S"}, {"frequency_cm-1": 447, "symmetry": "B1 (∥ a)", "relative_intensity": 100, "raman_active": true, "kinetic_energy": "Si 64%, S 35%", "motion": "stretches Si–S"}, {"frequency_cm-1": 497, "symmetry": "B2 (∥ b)", "relative_intensity": 13, "raman_active": true, "kinetic_energy": "Si 79%", "motion": "stretches Si–Se"}, {"frequency_cm-1": 541, "symmetry": "A1 (∥ c)", "relative_intensity": 14, "raman_active": true, "kinetic_energy": "Si 59%, S 38%", "motion": "stretches Si–S"}, {"frequency_cm-1": 586, "symmetry": "B2 (∥ b)", "relative_intensity": 3, "raman_active": true, "kinetic_energy": "Si 70%, S 30%", "motion": "stretches Si–S"}]}, "structure": {"cell": {"a": 5.67, "b": 9.736, "c": 5.747}, "sites": [["Si", "4a", 0, 0, 0], ["Se", "4b", 0.25, 0.1278, 0.2209], ["S", "4b", 0.25, 0.6118, 0.2947]], "relaxed_in": "r²SCAN+rVV10", "starting_structure": "a calculated one from the Open Quantum Materials Database"}, "ground_state": {"method": "r²SCAN+rVV10", "program": "dft", "energy_above_hull_meV_per_atom": 18, "magnetic_order": "none"}, "notes_on_the_results": {"notes": ["The Born charges, as means over directions and each element's atoms, are 2.36 for Si, −1.04 for Se and −1.32 for S. A line's dipole needn't follow from the mean Born charges, since their principal values run from 1.37 to 4.27 for Si, from −1.91 to −0.35 for Se and from −2.35 to −0.37 for S.", "The stiffness against its softest strain is too small, or too uncertain, to tell whether the structure is mechanically stable."]}, "run_times": {"this_property": ["r²SCAN+rVV10 finite-difference Γ-point phonons with their ground state (6 atoms, 5×5×5 k-mesh): 38 s on 16 vCPUs (AMD EPYC).", "r²SCAN DFPT permittivity and Born charges with their ground state (6 atoms, 5×5×5 k-mesh, further k-points of its own for the field's response): 11 s on 16 vCPUs (AMD EPYC).", "Together these used 13 vCPU-minutes."]}}